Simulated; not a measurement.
{"formula": "Mg2NbIr", "space_group": "F-43m", "property": "orbital make-up of the electronic states", "method": {"name": "r²SCAN, with Löwdin's projections of the states", "program": "our DFT code", "known_error": "In our tests on 61 crystals, our DFT code and VASP agreed within 0.05 eV on a centre and 1 point on a share nine times in ten, but another choice of orbitals often changes a share by 10 to 60% of itself, and typically moves a centre by 0.1 eV, or by 0.3 for an early metal's d and 0.7 for a metal's p."}, "notes": ["Our DFT code projects the states on free atoms' orbitals, made orthogonal by Löwdin's method, and our own script averages over energy, so counts and shares are approximate.", "A shell's centre is the mean energy of the middle 80% of its filled states, over all its element's atoms, and its marks are the means around their 10% and 90% points. Its count includes its share of the bonds, so a formally empty shell has one too.", "Energies are from the valence-band top, and states are counted down to −12 eV, or −17 for Nb 4d. A shell may have gaps between its marks, so its centre is a mean and needn't be a level. Weight in a distant band can pull a mark far out, and the centre too.", "The shares of the highest filled and the lowest empty state are means over any states that are degenerate with them. Those within 0.3 eV can differ, since a flatter band nearby can outweigh that state.", "These states are calculated without spin–orbit coupling, which would split Ir 5d.", "The remaining notes are on the crystal's structure and ground state.", "In an intermetallic compound, boride, carbide or silicide of a transition metal, the gap in r²SCAN can be too wide as well as too narrow."], "caution": "Some of these results are doubtful; see the notes after them.", "values": {"filled_shells": {"Nb 4d": {"electrons_per_atom": 4.8, "centre_eV": -2.09, "lower_mark_eV": -4.3, "upper_mark_eV": -0.4}, "Ir 5d": {"electrons_per_atom": 8.1, "centre_eV": -2.91, "lower_mark_eV": -4.1, "upper_mark_eV": -1.6}}, "shares_within_0.3_eV_of_the_valence_band_top_percent": {"Nb 4d": 41, "Ir 5d": 21, "the rest": 38}, "shares_within_0.3_eV_of_the_conduction_band_bottom_percent": {"Nb 4d": 83, "Ir 5d": 4, "the rest": 13}, "shares_of_the_highest_filled_state_percent": {"Ir 5d": 39, "Nb 4d": 1, "the rest": 60}, "shares_of_the_lowest_empty_state_percent": {"Nb 4d": 99, "the rest": 1}}, "structure": {"cell": {"a": 6.397}, "sites": [["Mg", "4a", 0, 0, 0], ["Mg", "4c", 0.25, 0.25, 0.25], ["Nb", "4b", 0.5, 0.5, 0.5], ["Ir", "4d", 0.75, 0.75, 0.75]], "relaxed_in": "r²SCAN", "starting_structure": "a calculated one from the Open Quantum Materials Database"}, "ground_state": {"method": "r²SCAN", "program": "our DFT code", "energy_above_hull_meV_per_atom": 63, "magnetic_order": "none"}, "notes_on_the_results": {"notes": ["The rest of the states lies in shells that aren't named, such as most elements' outer s, or in no orbital, as between the atoms. At the highest filled state it is so large that the named shells are a poor description. Most metals' empty p shells aren't projected on, so their neighbours' counts and shares take in part of that weight."]}, "run_times": {"this_property": ["Our DFT code, r²SCAN single point with density of states (4 atoms, 8×8×8 k-mesh, 15×15×15 k-mesh for the density of states): 15 s on 4 vCPUs (Intel Xeon)."]}}